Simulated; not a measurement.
{"formula": "C2H8B2F6LiNO", "space_group": "Cmcm", "property": "effective masses", "method": {"name": "r²SCAN+rVV10 without spin–orbit coupling or phonons, as the bare bands' conductivity masses, averaged over each edge's carriers at 300 K", "program": "The DFT code and BoltzTraP2 26.3.1", "known_error": "We have no test on bands as narrow as its holes', whose masses depend strongly on the functional, and whose real carriers often hop as small polarons, while in our tests the electrons' masses of 12 semiconductors were 8% off HSE06's."}, "notes": ["A carrier's mass is the harmonic mean over directions.", "The distance to the next band is the least at one k-point, among the states within 0.1 eV of the edge.", "Values are capped at 50 mₑ. A heavier mass is only rough, and the interpolation's noise can make it far too light.", "The remaining notes are on the crystal's structure and ground state.", "The gap in r²SCAN+rVV10 is typically 20 to 30% too narrow, by our tests."], "structure": {"cell": {"a": 8.963, "b": 11.374, "c": 7.402}, "sites": [["Li", "4a", 0, 0, 0], ["B", "8g", 0.1478, 0.1831, 0.25], ["C", "8f", 0, 0.3382, 0.087], ["O", "4c", 0, 0.9167, 0.25], ["N", "4c", 0, 0.2607, 0.25], ["H", "8f", 0, 0.2845, 0.5342], ["H", "8g", 0.0859, 0.8648, 0.25], ["H", "16h", 0.0998, 0.3928, 0.0886], ["F", "8g", 0.2286, 0.7571, 0.25], ["F", "16h", 0.1508, 0.1126, 0.0953]], "relaxed_in": "r²SCAN+rVV10", "starting_structure": "a measured one from the Crystallography Open Database"}, "values": {"electron_mass_mₑ": 1.1, "electron_masses_by_direction_mₑ": {"along a": 0.84, "along c": 1.1, "along b": 1.6}, "electron_density_of_states_mass_mₑ": 1.1, "effective_density_of_conduction_states_at_300_K_per_cm3": 2.9e+19, "conduction_bottom_at": "Γ", "distance_to_the_next_conduction_band_eV": 0.62, "hole_mass_mₑ": 4.9, "hole_masses_by_direction_mₑ": {"along a": 2.9, "along c": 4.1, "along b": "over 50"}, "hole_density_of_states_mass_mₑ": 6.8, "effective_density_of_valence_states_at_300_K_per_cm3": 4.4e+20, "valence_top_at": "Γ", "distance_to_the_next_valence_band_eV": 0.07}, "ground_state": {"method": "r²SCAN+rVV10", "program": "dft", "energy_above_hull_meV_per_atom": 86, "magnetic_order": "none"}, "notes_on_the_results": {"notes": ["Holes, whose edge lies at Γ: 2.86 mₑ along a, 4.06 along c and 71 along b, with a harmonic mean of 4.92. Their density-of-states mass, with all bands and valleys, is 6.79 mₑ. At the edge's own wavevector, the next band lies 0.20 eV lower. Among the states within 0.1 eV of the edge, that vertical distance falls to about 0.07 eV."]}, "run_times": {"this_property": ["r²SCAN+rVV10 single point with band energies, 5 runs (42 atoms, 36 k-points): from 13 s (bands at 32 k-points) to 40 s (bands at 320 k-points) on 16 vCPUs, summing to 1.9 min.", "BoltzTraP2, band interpolation and Boltzmann transport (42 atoms, 6 bands, 451 irreducible k-points): 3 s on 4 vCPUs (Intel Xeon).", "Together these used 31 vCPU-minutes."]}}